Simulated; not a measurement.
{"step": "HF* → F* + H*", "face": "Al₃Ta(110)", "about": "Part of a network of reactions for the thermal atomic layer deposition of Al3Ta on itself. The slab was cut from the crystal at rev-vdW-DF2's lattice (a = 3.846, c = 8.550 Å), and is 8.1 Å thick, with its lowest 57% of atoms held and Al outermost. In rev-vdW-DF2 it had the lowest surface energy of 23 endings of 9 low-index faces that aren't polar, each in its smallest cell, at chemical potentials midway between those of the film's equilibria with its two neighbouring solids. In rev-vdW-DF2's tests of this slab with Cl, CO and an adatom, a finer k-mesh than the energies' moved an energy of adsorption by up to 0.01 eV (0.7%), a wider cell (where the site was the same) by 0.01 eV (0.6%), and more held layers by 0.04 eV (2.3%), where the percentages are of those energies' mean size.", "method": "Plane-wave PAW DFT in our DFT code. rev-vdW-DF2 made the structures and vibrations, from starts that learned potentials proposed, and r²SCAN+rVV10, optB88-vdW and RPBE are single points on those structures. optB88-vdW is close kin to rev-vdW-DF2, so their agreement shows little, and RPBE has no dispersion, so it binds large fragments too weakly. A star marks what is adsorbed. Each fragment is alone in its cell on a clean face, where a film that grows is crowded and rough. Energies are electronic, with no zero-point energy unless they say so. The slab is Al66Ta18, with its lowest 48 atoms held, in a cell of 1.40 nm² by 22.5 Å, with a dipole correction. Its k-mesh is 2×2 shifted for structures and 3×3 for energies, which are extrapolated from a Gaussian smearing of 0.2 eV. Each energy had a search for lower electronic states. rev-vdW-DF2's also tested for a magnet, and the other methods have spin only where it found one. Wavenumbers are with the slab held still, so by the reduced mass the stretch of a bond to one of its atoms is too low, by up to about half where that atom is much the lighter. Reactants and products are each at their lowest found, and apart, from runs that aren't among those timed here. Free molecules and solids were relaxed in rev-vdW-DF2 too, in cells and meshes of their own, and each method has one cutoff for them and the slab. Atoms count as bonded within 1.22 times the sum of their covalent radii plus 0.1 Å, and hollows of different stacking aren't told apart.", "search": "The learned potential PET-MAD began 18 scans and 40 guesses with the bonds half made, and refined the lowest, which it also tried at 24 other places. Another learned potential climbed from 32 copies of the lowest tops. DFT tried 2 of the lowest paths, and a lower one may exist. Moves between sites and conformers are taken to be faster than the step. One calculator jumped between all these structures, which is the likely cause of any warning on its trajectory's energy.", "known_errors": ["Against 15 barriers of small molecules on Ru, Rh, Ir and NiAl, derived from measurements (three are those of functionals that match molecular beams, one of them RPBE), the mean absolute error was 0.41 eV (46% of the mean size) in rev-vdW-DF2, 0.50 (55%) in r²SCAN+rVV10, 0.35 (39%) in optB88-vdW and 0.16 (18%) in RPBE. On average rev-vdW-DF2 put the 7 from the gas 0.56 eV (77%) too low, the 5 splittings on the surface 0.29 eV (31%) too low and the 3 recombinations 0.28 eV (22%) too high. In rev-vdW-DF2, 29 differences between them of over 0.2 eV (0.87 on average) were 58% off, and 86% had the right sign. So rev-vdW-DF2 missed our pass mark (0.2 eV and 25%, with differences under 50% off and 85% right in sign). RPBE met it. Trends between faces are barely tested. No measured case had a halogen, a precursor or a large ligand, or was on Mo or a silicide.", "A random 162 steps were searched again on PET-MAD alone, about three times as hard and from another seed. In rev-vdW-DF2 its top was over 0.1 eV lower (about 14% of a typical barrier) in 24, and that much higher in 11. Only 10 of the lower ones were converged saddles that lead to the products, and those were at most 0.5 eV lower.", "As a test of the program alone, VASP made r²SCAN+rVV10 single points on the same structures for 1099 steps of smaller fragments without spin. Its barriers differed from our DFT code's by a mean 0.004 eV (0.6% of their mean size), and by at most 0.03."], "outcome": "The top is a saddle that was converged on DFT's forces, with a negative curvature along its mode. DFT relaxations from its two sides gave the structures before and after it. Those could stop at 0.05 eV/Å, so either may be a shelf and no true minimum.", "top_above_the_reactants_eV": {"rev-vdW-DF2": 0.11, "r²SCAN+rVV10": 0.08, "optB88-vdW": 0.13, "RPBE": 0.26, "range": "0.18 eV, 124% of their mean size (0.05 eV without RPBE)"}, "top_above_the_free_molecule_eV": {"rev-vdW-DF2": -0.19, "r²SCAN+rVV10": -0.23, "optB88-vdW": -0.19, "RPBE": 0.09, "range": "0.32 eV, 183% of their mean size (0.04 eV without RPBE)", "signs": "differ, but only by RPBE's"}, "reaction_energy_eV": {"rev-vdW-DF2": -1.32, "r²SCAN+rVV10": -1.38, "optB88-vdW": -1.43, "RPBE": -1.12, "range": "0.31 eV, 24% of their mean size (0.11 eV without RPBE)", "signs": "agree"}, "rates": {"about": "By transition-state theory, at kT/h over the highest in free energy of the top and the two sides, with no tunnelling, diffusion or count of equivalent paths. Where two fragments meet, a constant is per site, and is to be multiplied by both coverages. The adsorbate's atoms vibrate harmonically on a rigid slab, with imaginary modes and those under 50 cm⁻¹ raised to that, which understates the entropy of what is loosely bound.", "°C": [200, 300, 400], "forward": {"rev-vdW-DF2_zero_point_change_to_the_top_eV": -0.11, "rev-vdW-DF2_prefactor_over_the_top_at_300_°C_per_s": "3.5e+11", "log10_rate_constant_per_s": {"rev-vdW-DF2": [11.6, 11.6, 11.6], "r²SCAN+rVV10": [11.9, 11.8, 11.8], "optB88-vdW": [11.4, 11.4, 11.4], "RPBE": [10.0, 10.2, 10.4], "range": [1.9, 1.6, 1.4], "range_without_RPBE": [0.5, 0.4, 0.4]}}, "backward": {"rev-vdW-DF2_zero_point_change_to_the_top_eV": -0.04, "rev-vdW-DF2_prefactor_over_the_top_at_300_°C_per_s": "1.6e+13", "log10_rate_constant_per_s": {"rev-vdW-DF2": [-1.7, 1.0, 2.8], "r²SCAN+rVV10": [-2.0, 0.7, 2.6], "optB88-vdW": [-3.0, -0.1, 1.9], "RPBE": [-1.2, 1.4, 3.2], "range": [1.8, 1.5, 1.3], "range_without_RPBE": [1.3, 1.1, 0.9]}}, "from_the_gas": {"about": "Of an ideal gas that is trapped at every collision, and then either leaves or takes this step, on 15 sites a nm².", "collisions_per_site_and_s_at_10_Pa": [18000.0, 16000.0, 15000.0], "log10_chance_per_collision": {"rev-vdW-DF2": [-0.1, -0.2, -0.3], "r²SCAN+rVV10": [0.0, -0.1, -0.2], "optB88-vdW": [-0.1, -0.2, -0.3], "RPBE": [-2.2, -2.2, -2.1], "range": [2.2, 2.1, 1.9], "range_without_RPBE": [0.1, 0.1, 0.1]}}}, "in_rev-vdW-DF2": {"apart": {"HF*": "no bond to the slab", "F*": "F to 2 Al", "H*": "H to 2 Al"}, "along_the_path": {"before": {"eV_against_the_top_on_the_structures_mesh": -0.1, "parting_F1–H2_Å": 0.96, "bonded": "no bond to the slab"}, "top": {"eV_against_the_top_on_the_structures_mesh": 0.0, "parting_F1–H2_Å": 1.12, "bonded": "F to 1 Al"}, "after": {"eV_against_the_top_on_the_structures_mesh": -1.52, "parting_F1–H2_Å": 2.39, "bonded": "F to 1 Al; H to 1 Al and 1 Ta"}}, "at_the_top": {"bonds_to_the_slab_Å": {"F1–Al(s)": [1.97]}, "own_bonds_Å": {"F1–H2": 1.12}, "bader_charge_e": -0.51, "bader_charges_e": {"F1": -0.81, "H2": 0.31}, "work_function_eV": {"clean": 4.01, "with_it": 4.1}, "largest_move_of_a_slab_atom_Å": 0.1, "wavenumbers_cm-1": "620i 99 154 417 476 1335", "structure_Å": "F1 0.00 0.00 1.83; H2 -0.71 -0.55 1.16; Al(s) 0.48 0.72 0.06"}}, "notes": ["No barrier was sought between the gas and its adsorbed state."], "run_times": ["a search for a fragment's poses with the learned potential PET-MAD (86 atoms): 144 s on 16 vCPUs (Intel Xeon).", "a search for a step's saddles with the learned potential PET-MAD (86 atoms): 1,965 s on 16 vCPUs (Intel Xeon).", "rev-vdW-DF2 search for a saddle and its ends in our DFT code, with the learned potential PET-MAD choosing the steps (86 atoms): 1,911 s on 16 vCPUs (Intel Xeon).", "rev-vdW-DF2 relaxation of a slab in our DFT code (84 atoms): 35 s on 16 vCPUs (AMD EPYC).", "rev-vdW-DF2 single point on a slab in our DFT code, with a search for lower electronic states, 3 runs (84 to 86 atoms): 15 to 268 s each on 16 vCPUs (AMD EPYC, Intel Xeon).", "r²SCAN+rVV10 single point on a slab in our DFT code, with a search for lower electronic states, 2 runs (84 to 86 atoms): 89 to 172 s each on 16 vCPUs (AMD EPYC, Intel Xeon).", "optB88-vdW single point on a slab in our DFT code, with a search for lower electronic states, 2 runs (84 to 86 atoms): 43 to 44 s each on 16 vCPUs (AMD EPYC).", "RPBE single point on a slab in our DFT code, with a search for lower electronic states, 2 runs (84 to 86 atoms): 25 to 109 s each on 16 vCPUs (AMD EPYC, Intel Xeon).", "searches for saddles and their ends with a learned potential, and not DFT (86 atoms): 5 s on one shared H100.", "rev-vdW-DF2 force constants of an adsorbate by finite differences in our DFT code (86 atoms): 525 s on 16 vCPUs (Intel Xeon)."]}